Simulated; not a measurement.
{"formula": "Nb6VW", "space_group": "Amm2", "property": "magnetic moments under pressure", "method": {"name": "r²SCAN, from cells of slightly less and more volume with the shape and atoms relaxed, at 0 K", "program": "dft", "known_error": "In our tests of r²SCAN on three strongly magnetic metals, the net moment's fall with pressure was within 12% of the measured one in two of them, but three times too small in YFe₂, and in 29 crystals whose d ln m/d ln V was 1 or more, another meta-GGA found no magnetic order in half, and typically differed by a factor of two in the rest."}, "notes": ["The values leave out spin–orbit coupling.", "The remaining notes are on the crystal's structure and ground state.", "r²SCAN can give a metal moments that are too large, or that the real one lacks, and can choose the wrong order."], "values": {"log_moment_slope_with_log_volume": 3.06, "hydrostatic_bulk_modulus_GPa": 181}, "structure": {"cell": {"a": 4.578, "b": 6.512, "c": 9.278}, "sites": [["Nb", "2a", 0, 0, 0], ["Nb", "2b", 0.5, 0, 0.2535], ["Nb", "4d", 0, 0.2461, 0.7508], ["Nb", "4e", 0.5, 0.2483, 0.5006], ["V", "2a", 0, 0, 0.5014], ["W", "2b", 0.5, 0, 0.7479]], "relaxed_in": "r²SCAN", "starting_structure": "a calculated one from the Alexandria database"}, "ground_state": {"method": "r²SCAN", "program": "dft", "energy_above_hull_meV_per_atom": 38, "magnetic_order": "antiferromagnetic"}, "notes_on_the_results": {"notes": ["With 2% less and more volume (steps of 0.02 in ln V), and the shape and atoms relaxed, in the same magnetic order, the pressure changes by +3.74 and −3.49 GPa, which is a bulk modulus of 181 GPa. Each 1% of volume changes a by 0.33%, b by 0.33% and c by 0.34%.", "The integral of the spin density's size, which is 0.34 μB per atom, changes by −6.32% when squeezed and by +5.93% when stretched, so d ln m/d ln V is 3.06."]}, "run_times": {"this_property": ["r²SCAN relaxation in a fixed cell, 9 runs (16 atoms, 336 k-points, spin-polarised): from 39 s (1 step) to 3.2 min (4 steps) on 16 vCPUs, summing to 18 min."]}}